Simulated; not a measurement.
{"formula": "CuGaAl4Se8", "space_group": "P-42m", "property": "elastic stiffness", "method": {"name": "r²SCAN, from the stresses under strains of about 1% with the atoms relaxed, at 0 K", "program": "dft", "known_error": "In our tests of r²SCAN on semiconductors and insulators without moments, the bulk modulus was typically 6% from the measured one (167 crystals), and the shear modulus 4%, mostly too high (57)."}, "notes": ["The constants are the independent ones, in Voigt's notation, with x along a and y in the plane of a and b.", "The first three moduli are a polycrystal's, as Hill's means of Reuss's and Voigt's bounds, and they give the sound speeds and the Debye temperature. The hydrostatic bulk modulus is a single crystal's, in the limit of zero pressure. The minimum conductivity is Cahill's estimate of what vibrations alone would carry in the same solid fully disordered, at high temperature, and isn't the crystal's.", "An elastically stable crystal can still have unstable vibrations.", "The remaining notes are on the crystal's structure and ground state.", "r²SCAN puts Cu's and Ag's filled d levels too high, so such a compound's gap is typically 0.6 to 1.1 eV too narrow, and can close."], "values": {"bulk_modulus_GPa": 45.5, "shear_modulus_GPa": 26.8, "young_modulus_GPa": 67.2, "poisson_ratio": 0.25, "elastically_stable": true, "elastic_constants_GPa": {"C11": 70.3, "C12": 41.4, "C13": 30.8, "C33": 65.1, "C44": 32.5, "C66": 46.1}, "density_g_per_cm3": 4.34, "hydrostatic_bulk_modulus_GPa": 45.2, "bulk_modulus_bounds_GPa": [45.2, 45.7], "shear_modulus_bounds_GPa": [24.6, 29.1], "universal_anisotropy_index": 0.93, "bulk_over_shear_modulus": 1.7, "young_moduli_along_x_y_z_GPa": [42.8, 42.8, 48.1], "linear_compressibilities_along_x_y_z_per_TPa": [6.38, 6.38, 9.32], "longitudinal_sound_speed_km_per_s": 4.32, "transverse_sound_speed_km_per_s": 2.48, "mean_sound_speed_km_per_s": 2.76, "debye_temperature_K": 285, "minimum_lattice_thermal_conductivity_W_per_m_K": 0.62}, "structure": {"cell": {"a": 5.458, "c": 11.204}, "sites": [["Cu", "1a", 0, 0, 0], ["Ga", "1b", 0.5, 0.5, 0.5], ["Al", "4m", 0, 0.5, 0.246], ["Se", "4n", 0.2366, 0.2366, 0.382], ["Se", "4n", 0.2573, 0.2573, 0.876]], "relaxed_in": "r²SCAN", "starting_structure": "a calculated one, made by putting other elements into a structure from the Materials Project or the Crystallography Open Database and relaxing it with the learned potential PET-OMat"}, "ground_state": {"method": "r²SCAN", "program": "dft", "energy_above_hull_meV_per_atom": 9, "magnetic_order": "none"}, "run_times": {"this_property": ["r²SCAN relaxation in a fixed cell for the elastic constants, 3 runs (14 atoms, 64 k-points, 5 steps): 27 to 52 s each on 16 vCPUs, summing to 2.2 min.", "r²SCAN relaxation in a fixed cell for the elastic constants, 2 runs (14 atoms, 64 k-points): 51 s (3 steps) and 1.8 min (5 steps) on 4 vCPUs (Intel Xeon Platinum 8488C).", "Together these used 46 vCPU-minutes."]}}